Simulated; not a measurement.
{"formula": "Mo2SbO8", "space_group": "C2/m", "property": "orbital make-up of the electronic states", "method": {"name": "r²SCAN+U+rVV10 (U = 2.7 eV on Mo), with Löwdin's projections of the states", "program": "our DFT code", "known_error": "In our tests on eleven compounds of Cr to Ni, VASP's U, which acts on other orbitals than our DFT code's, gave the d states 1 to 9 points more of the valence edge, in one made the lowest empty state another band's, and moved the d states' centre up by up to 0.4 eV and the anion's p down by up to 0.6 in the five where those were compared, while another choice of orbitals often changes a share by 10 to 60% of itself."}, "notes": ["Our DFT code projects the states on free atoms' orbitals, made orthogonal by Löwdin's method, and our own script averages over energy, so counts and shares are approximate.", "A shell's centre is the mean energy of the middle 80% of its filled states, over all its element's atoms, and its marks are the means around their 10% and 90% points. Its count includes its share of the bonds, so a formally empty shell has one too.", "What a shell has below the lowest energy that is counted, as in the 2s bands of N, O and F, is left out, so its count can be short.", "Energies are from the valence-band top, and states are counted down to −12 eV, or −17 for Sb 5s. A shell may have gaps between its marks, so its centre is a mean and needn't be a level. Weight in a distant band can pull a mark far out, and the centre too.", "The U lowers the filled states of the shell that it acts on and raises the empty ones, so these figures depend on its size.", "The shares of the highest filled and the lowest empty state are means over any states that are degenerate with them. Those within 0.3 eV can differ, since a flatter band nearby can outweigh that state.", "The rest of the states lies in shells that aren't named, such as most elements' outer s, or in no orbital, as between the atoms. Most metals' empty p shells aren't projected on, so their neighbours' counts and shares take in part of that weight.", "These states are calculated without spin–orbit coupling, which would split Sb 5p.", "The remaining notes are on the crystal's structure and ground state.", "r²SCAN+U+rVV10 can choose the wrong magnetic order, or give one to a crystal that really has none."], "caution": "The crystal's structure or ground state is in some doubt; see the notes after the results.", "structure": {"cell": {"a": 9.088, "b": 6.129, "c": 4.957, "beta": 92.28}, "sites": [["Mo", "4i", 0.3619, 0, 0.3214], ["Sb", "2a", 0, 0, 0], ["O", "4i", 0.1599, 0, 0.28], ["O", "4i", 0.3954, 0, 0.6757], ["O", "8j", 0.1101, 0.2225, 0.8039]], "relaxed_in": "r²SCAN+U+rVV10 (U = 2.7 eV on Mo)", "starting_structure": "a calculated one from the Alexandria database"}, "values": {"filled_shells": {"Mo 4d": {"electrons_per_atom": 3.4, "centre_eV": -6.1, "lower_mark_eV": -8.1, "upper_mark_eV": -2.7}, "Sb 5s": {"electrons_per_atom": 0.6, "centre_eV": -10.69, "lower_mark_eV": -11.1, "upper_mark_eV": -7.0}, "Sb 5p": {"electrons_per_atom": 1.0, "centre_eV": -7.55, "lower_mark_eV": -8.4, "upper_mark_eV": -4.8}, "O 2p": {"electrons_per_atom": 4.8, "centre_eV": -4.78, "lower_mark_eV": -7.6, "upper_mark_eV": -3.0}}, "shares_within_0.3_eV_of_the_valence_band_top_percent": {"Mo 4d": 52, "O 2p": 37, "Sb 5s": 2, "Sb 5p": 1, "the rest": 7}, "shares_within_0.3_eV_of_the_conduction_band_bottom_percent": {"Mo 4d": 55, "O 2p": 37, "Sb 5s": 3, "Sb 5p": 1, "the rest": 4}, "shares_of_the_highest_filled_state_percent": {"Mo 4d": 50, "O 2p": 42, "Sb 5s": 2, "the rest": 6}, "shares_of_the_lowest_empty_state_percent": {"Mo 4d": 47, "O 2p": 34, "Sb 5s": 12, "the rest": 7}}, "ground_state": {"method": "r²SCAN+U+rVV10", "program": "our DFT code", "energy_above_hull_meV_per_atom": 107, "magnetic_order": "antiferromagnetic", "kind_of_order_is_decided_in_this_method": false}, "notes_on_the_results": {"notes": ["The remaining notes are on the crystal's structure and ground state.", "The crystal's relaxation began in space group P-3m1 with 11 atoms in the primitive cell, and didn't keep that symmetry.", "Each spin is spread over several atoms or lies between them. The spin density's absolute value adds up to 1.18 μB per formula unit, and the moments within atomic spheres, without their signs, to 0.54. The state that counts as parallel spins has a net moment of 0.80 μB per formula unit.", "Against the structure on which the magnetic orders were first compared, the lowest one's relaxation strains the crystal by up to 15.6% and shifts atoms by up to 0.77 Å.", "Where a spin is spread over several atoms, as here, the gap in r²SCAN+U+rVV10 was mostly from a tenth to nearly all of HSE06's in our tests."]}, "run_times": {"this_property": ["Our DFT code, r²SCAN+U+rVV10 single point with density of states (22 atoms, 120 k-points, 594-point k-mesh for the density of states, spin-polarised): 70 s on 16 vCPUs (Intel Xeon)."]}}